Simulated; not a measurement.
{"formula": "Rb2VBr2Cl4", "space_group": "I4/mmm", "property": "effective masses", "method": {"name": "r²SCAN+U+rVV10 without spin–orbit coupling or phonons, as the bare bands' conductivity masses, averaged over each edge's carriers at 300 K", "program": "The DFT code and BoltzTraP2 26.3.1", "known_error": "We have no test on magnets, whose masses depend strongly on the functional and the U."}, "notes": ["A carrier's mass is the harmonic mean over directions.", "The distance to the next band is the least at one k-point, among the states within 0.1 eV of the edge.", "The masses are averaged over magnetic domains.", "A density-of-states mass is that of one band with both spins which would hold as many carriers.", "The moments are held in their order, which a real crystal may have lost at 300 K. Another order, even of nearly the same energy, can halve or double a heavy mass.", "These masses can depend strongly on the U, and with the same U two codes differed by a quarter in one of our tests. Real carriers in such a crystal may hop as small polarons, which are left out.", "Coordinates of k are in the reciprocal axes of the conventional cell.", "The remaining notes are on the crystal's structure and ground state.", "In our tests on five chlorides and bromides, the gap in r²SCAN with a U was up to 1.5 eV too narrow.", "r²SCAN+U+rVV10 can choose the wrong magnetic order, or give one to a crystal that really has none.", "A U can give moments to a compound with one d electron that really has none, as it does the metal SrVO₃, and VO₂, whose ions really pair."], "caution": "Some of these results are doubtful; see the notes after them.", "values": {"electron_mass_mₑ": 2.8, "electron_masses_by_direction_mₑ": {"in the ab plane": 2.1, "along c": 6.7}, "electron_density_of_states_mass_mₑ": 1.7, "effective_density_of_conduction_states_at_300_K_per_cm3": 5.8e+19, "conduction_bottom_at": "zone-boundary point k = (0, 0, 1)", "distance_to_the_next_conduction_band_of_its_spin_eV": 0.03, "distance_to_the_conduction_bottom_of_the_other_spin_eV": 0.85, "hole_mass_mₑ": 3.0, "hole_masses_by_direction_mₑ": {"in the ab plane": 3.3, "along c": 2.5}, "hole_density_of_states_mass_mₑ": 2.1, "effective_density_of_valence_states_at_300_K_per_cm3": 7.4e+19, "valence_top_at": "zone-boundary point k = (0, 0, 1)", "distance_to_the_next_valence_band_of_its_spin_eV": 0.01, "distance_to_the_valence_top_of_the_other_spin_eV": 0.08}, "structure": {"cell": {"a": 7.039, "c": 10.101}, "sites": [["Rb", "4d", 0, 0.5, 0.25], ["V", "2a", 0, 0, 0], ["Br", "4e", 0, 0, 0.2482], ["Cl", "8h", 0.2317, 0.2317, 0]], "relaxed_in": "r²SCAN+U+rVV10 (U = 1 eV on V)", "starting_structure": "a calculated one from the Alexandria database"}, "ground_state": {"method": "r²SCAN+U+rVV10", "program": "dft", "energy_above_hull_meV_per_atom": 14, "magnetic_order": "ferromagnetic", "kind_of_order_is_decided_in_this_method": false}, "notes_on_the_results": {"notes": ["HSE06 puts the valence top at Γ, so the holes' masses may differ from these.", "The gap of these bands, 0.86 eV, is well under HSE06's, 1.91, but HSE06 can overstate the gaps of such compounds, so either may be the nearer.", "The remaining notes are on the crystal's structure and ground state.", "The magnetic order is undecided, since the lowest states are too close to rank with confidence. The spins lie 7.0 Å or more apart and hardly couple, so they would be paramagnetic at all but the lowest temperatures.", "The gap depends on the order: in r²SCAN+U+rVV10 and on the same k-points, another state, with opposed spins and no net moment, has a gap that is 0.23 eV wider."]}, "run_times": {"this_property": ["r²SCAN+U+rVV10 single point with band energies, 5 runs (9 atoms, 144 k-points, spin-polarised): from 17 s (bands at 40 k-points) to 52 s (bands at 320 k-points) on 16 vCPUs (Intel Xeon), summing to 2.9 min.", "BoltzTraP2, band interpolation and Boltzmann transport (9 atoms, 11 bands, 450 irreducible k-points): 6 s on 4 vCPUs (AMD EPYC).", "Together these used 47 vCPU-minutes."]}}